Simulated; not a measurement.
{"formula": "ScInSe2", "space_group": "R3m", "property": "self-trapping of a carrier as a small polaron", "of": {"carrier": "hole"}, "method": {"name": "r²SCAN+rVV10 supercell at one k-point, searched from several distortions in PBEsol, with the carrier's self-interaction avoided by taking its energy from an orbital of the distorted, neutral cell and its forces from a run with a twentieth of it", "program": "VASP 6.6.1, with our DFT code for the permittivities", "known_error": "In 34 cases in oxides and halides, of which only three were free holes, it agreed with measurement on whether a carrier traps itself."}, "notes": ["A starting distortion around a single atom was calculated for Se, In and Sc."], "caution": "The crystal's structure or ground state is in some doubt; see the notes after the results.", "structure": {"cell": {"a": 3.869, "c": 23.192}, "sites": [["Sc", "3a", 0, 0, 0], ["In", "3a", 0, 0, 0.168], ["Se", "3a", 0, 0, 0.3999], ["Se", "3a", 0, 0, 0.6007]], "relaxed_in": "r²SCAN+rVV10", "starting_structure": "a calculated one from the Alexandria database"}, "values": {"trapping_energy_eV": 0.0}, "ground_state": {"method": "r²SCAN+rVV10", "program": "our DFT code", "energy_above_hull_meV_per_atom": 46, "magnetic_order": "none"}, "notes_on_the_results": {"notes": ["The supercell has 48 atoms, and its images lie 11.2 Å apart. In that cell, at one mean-value k-point, away from Γ, VASP relaxed six starting distortions with PBEsol, in which none bound the hole, and then the likeliest of them with r²SCAN+rVV10. In r²SCAN+rVV10, at that k-point, the undistorted cell's highest filled orbital is 63% on Se, 25% on In and 12% on Sc, counting only what lies within spheres about the atoms.", "No self-trapped hole was found. From the likeliest starting structure it spread too far to count as localised in both functionals, even when the forces that it exerts on the atoms were artificially increased. So the trapping energy is given as 0. A large polaron, wider than the cell, isn't ruled out.", "The remaining notes are on the crystal's structure and ground state.", "Another structure of this formula, one built by analogy with a form of TlScSe₂, in space group R-3m, lies 10 meV per atom below the crystal.", "In r²SCAN+rVV10, a gap as narrow as this crystal's is often half the real one, or less."]}, "run_times": {"this_property": ["Our DFT code, r²SCAN single point, 3 runs (4 atoms): from 7 s (100 k-points) to 36 s (2,646 k-points) on 4 vCPUs (AMD EPYC), summing to 52 s.", "Our DFT code, r²SCAN single point with band energies, 3 runs (4 atoms, 256 k-points): from 11 s (bands at 19 k-points) to 20 s (bands at 151 k-points) on 4 vCPUs (AMD EPYC), summing to 43 s.", "Our DFT code, r²SCAN DFPT Γ-point phonons, permittivity and Born charges with their ground state (4 atoms, 256 k-points, 500-point k-mesh for the density and further k-points of its own for the field's response): 35 s on 16 vCPUs (AMD EPYC).", "Our DFT code, r²SCAN DFPT Γ-point phonons with their ground state (4 atoms, 1,323 k-points): 27 s on 16 vCPUs (AMD EPYC)."]}}